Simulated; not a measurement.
{"formula": "TbB2", "space_group": "P6/mmm", "property": "relaxed structure and ground state", "method": {"name": "r²SCAN", "program": "VASP 6.6.1", "in_general": "The crystal is relaxed with density functional theory in VASP, a plane-wave PAW code, using r²SCAN, a meta-GGA functional, with spin. DFT starts from a learned potential's guess (PET-MAD or PET-OMat) where that lies near the starting structure, and from the starting structure too where the guess goes far. A few collinear magnetic orders are tried wherever a moment survives, and the relaxation keeps the starting symmetry unless such an order lowers it. All this is at 0 K, for perfectly ordered crystals, without zero-point energy, spin–orbit coupling, a Hubbard U or long-range dispersion forces. VASP gives the energies, forces and stresses, and our own optimiser moves the atoms and the cell, with the stress corrected for the finite cutoff.", "caveats": ["Holding 4f in the core leaves false steps in formation energy. Beyond La's own error against measurement, our sesquioxides in plain r²SCAN are bound too weakly by 0.4 eV for each Pr, 0.2 for Nd and 0.1 for Sm, Gd or Lu, and too strongly by 0.1 for Tb to Er and 0.25 for Tm.", "The steps are smaller in halides and alloys. The energy above competing phases mostly cancels these steps. A frozen 4f shell overstates the lanthanides' contraction. In our r²SCAN tests against measured cells, insulators' volumes were typically 2% too large with Pr or Nd and 1 to 2% too small with Dy to Tm, against 0.5% too large with Y, La or Lu.", "Our PAW files hold the 4f electrons of Tb in the core, as those of a trivalent ion, so its 4f moments and levels are left out unless a method treats that shell by name."]}, "notes": ["Tb is calculated as trivalent, with its 4f electrons held in the core, so their moment and levels are left out.", "Holding 4f in the core leaves false steps in formation energy. Beyond La's own error against measurement, our sesquioxides in plain r²SCAN are bound too weakly by 0.4 eV for each Pr, 0.2 for Nd and 0.1 for Sm, Gd or Lu, and too strongly by 0.1 for Tb to Er and 0.25 for Tm. The steps are smaller in halides and alloys. The energy above competing phases mostly cancels these steps. A frozen 4f shell overstates the lanthanides' contraction. In our r²SCAN tests against measured cells, insulators' volumes were typically 2% too large with Pr or Nd and 1 to 2% too small with Dy to Tm, against 0.5% too large with Y, La or Lu."], "values": {"volume_Å3_per_atom": 12.3, "density_g_per_cm3": 8.13, "band_gap_eV": 0.0, "magnetic_order_without_4f_moments": "none"}, "structure": {"cell": {"a": 3.304, "c": 3.901}, "sites": [["Tb", "1a", 0, 0, 0], ["B", "2d", "1/3", "2/3", 0.5]], "relaxed_in": "r²SCAN", "starting_structure": "a measured one from the Crystallography Open Database", "before_relaxation": {"space_group": "P6/mmm", "cell": {"a": 3.296, "c": 3.889}, "sites": [["Tb", "1a", 0, 0, 0], ["B", "2d", "1/3", "2/3", 0.5]]}}, "measured": ["Measured at an unlisted temperature: a = 3.296 Å and c = 3.889 Å (High Temperatures-High Pressures 22, 453, 1990; COD 1510844). The relaxed volume is 0.8% larger."], "notes_on_the_results": {"notes": ["Relaxed TbB₂: space group P6/mmm, 3 atoms in the primitive cell, 12.30 Å³ per atom, 8.13 g/cm³", "Neighbours: Tb has 12 B at 2.73 Å and 6 Tb at 3.30 Å. B has 3 B at 1.91 Å and 6 Tb at 2.73 Å.", "Formation energy: −0.618 eV per atom, from hcp Tb (space group P6_3/mmc) and α-rhombohedral B (space group R-3m).", "Magnetism: no moments. No lower state came from starting with parallel spins. Tb's 4f moment is left out, since its 4f electrons are held in the core.", "Band gap (r²SCAN): none, so it is a metal. The density of states at the Fermi level, averaged over about 0.1 eV, is 0.30 per eV per atom."]}, "run_times": {"this_calculation": ["VASP, r²SCAN single point, 3 runs (3 atoms, light settings): from 18 s (800 k-points) to 26 s (180 k-points, spin-polarised) on 4 vCPUs (AMD EPYC), summing to 69 s.", "The learned potential PET-OMat, finite-difference Hessian to precondition DFT's relaxation, 2 runs (3 atoms): 10 to 12 s each on 4 vCPUs (AMD EPYC).", "VASP, r²SCAN relaxation, 2 runs (3 atoms, 2 steps): 50 s (648 k-points) and 71 s (3,584 k-points) on 4 vCPUs (AMD EPYC).", "VASP, r²SCAN single point with band energies (3 atoms, 1,440 k-points, bands at 248 k-points): 42 s on 4 vCPUs (AMD EPYC).", "Together these used 17 vCPU-minutes."]}}